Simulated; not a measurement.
{"property": "capture of carriers at a defect's level", "host": "diamond", "formula": "C", "space_group": "Fd-3m", "defect": "Hg on a site of C", "symbol": "Hg_C", "level": "(0/-1)", "series": ["Capture at the levels of Hg_C in diamond", "Capture at the (0/-1) level of Hg_C in diamond, alone and with a neighbouring defect", "Capture at the (0/-1) level of defects on a site of C in diamond", "Capture at the (0/-1) level of Hg on a group-IV site, in several hosts"], "method": "Every value is calculated by DFT, and not measured, in our plane-wave PAW DFT code. Each is under its method's name: the screened hybrid HSE06; DD-r²SCAN, which is r²SCAN with a share of 1/ε∞ = 0.173 of unscreened exact exchange; the middle-range hybrid HISS; or plain r²SCAN, whose gap is too narrow. The cell has 216 sites, on r²SCAN's lattice, with a shifted 2×2×2 k-mesh and smooth cutoffs centred on 390 eV (HSE06, DD-r²SCAN, HISS and r²SCAN). Each charge's start came from a search of many sites, shapes and spins in r²SCAN and HSE06. HSE06 relaxed those starts. To find two states that a downhill path joins, one charge's structure is then given the other charge and relaxed. Each method relaxed both states at those spins, and followed each along the line through the minima, with closed shells kept unpolarised. Lower electronic states were searched for at both minima's structures, and not at the other points. The points take a looser SCF tolerance than the default, which moved a test's energy by under 0.2 meV. Where the carrier leaves its orbital on the defect, the difference of the two curves is extended as a straight line. Levels have Kumagai and Oba's correction (Phys. Rev. B 89, 195205), and count from that method's own band edges. Cross-sections follow Alkauskas, Yan and Van de Walle (Phys. Rev. B 90, 075202), on each method's anharmonic curves. All take HSE06's electron–phonon coupling with the bands within 26 meV of the edge, uncorrected for the cell's charge, and a point charge's Sommerfeld factor at HSE06's harmonic mean mass. That analysis is by our own code. There is no spin–orbit coupling, dispersion term, vibrational entropy or narrowing of the gap by vibrations.", "lab_check": {"result": "This kind missed most of the marks that were set before it was compared with measurements. Only its levels passed. The figures are HSE06's, mostly for Si, Ge and GaN, and no gate oxide or silicon nitride was checked.", "levels": "Passed in HSE06 and DD-r²SCAN, and missed in the other two. 55 of 57 were found, and missed by 0.13 eV on average (10% of the gap), and by up to 0.67. DD-r²SCAN's missed by 0.13, HISS's by 0.18 and r²SCAN's by 0.28. Differences within a host missed by 0.14 eV, which is 90% of their mean size, though those over 0.2 eV had the right sign in 93% of pairs. The only three in oxides (Ga₂O₃ and ZnO) were all about 0.4 eV too shallow (34 to 71% of their depth). HSE06's gaps of GaN and AlN are 8% too narrow, and the other hybrids' 5 to 16% too wide. Oxides' gaps may be further off.", "relaxation_energies": "Missed. 20 were too large by 0.17 eV on average (53% of the measured mean), as an offset and not a factor, and the other hybrids' were larger still. In GaN about 0.07 eV of that comes from how the measured ones are defined. Changes within a host were good to 28%, and those over 0.1 eV had the right sign in 96% of pairs. Ten phonon energies were 37% too low, largely as they leave out the ions beyond the cell.", "light": "Missed. All 16 energies were too low, by 0.45 eV on average (17%; DD-r²SCAN's missed by 12% and HISS's by 11%) and by up to 1.3 in ZnO, though changes over 0.2 eV within a host all had the right sign. Ten widths in GaN were within 11% on average, but their order was unreliable.", "cross_sections": "Missed badly. 30 of 44 got a value. The 16 that release under three times their relaxation energy were off by a median factor of 10, and by up to 10⁵. The other 14 were off by a median factor of about 6,000, and by up to 10¹⁰ or more, nearly all too low, as were all 7 at attractive centres.", "barriers": "Missed. The cross-sections' own had a value for only 11, which missed by 0.02 eV on average, or as much as their size. Of the 16 classical barriers on the curves, 8 were under 0.1 eV, and the rest were 0.12 to 2.3 eV. So a high barrier or a small cross-section here doesn't show that the real capture is slow."}, "known_error": "A random sample, of 69 levels of 25 defects, was repeated in HSE06 in a cell about twice as large, at one k-point. In gaps over 2 eV the levels moved by 0.3% of the gap on average, the relaxation energies by 1.5% of their mean and the barriers by 5% of theirs. In narrower gaps those were 1.3%, 7% and 27%, the last mostly in a few cases. Cross-sections typically moved under twofold, but at worst by over 10⁵ (in Ge). By the later, fuller set of those repeats, about one in nine distances between the minima, and one in seven Huang–Rhys factors, moved by 10% or more. Searching 26 crossings in all coordinates changed their barriers by about 20% of their mean, and lowered 5 by over 0.1 eV. In a small cell, VASP's HSE06 repeated 172 sums of the two relaxation energies to 0.3% of their mean in the wider gaps, and to 0.5% in the narrower. In one more it ended in another electronic state, and was 55% higher. A barrier that rests on an extended curve is rough. Searching 47 defects again, with three times the random moves, found a state that was over 0.1 eV lower at 5 of their 154 stable charges (3%), all in oxides.", "definitions": "Q is the mass-weighted distance along the straight line from the higher charge's minimum (x = 0) to the lower's (x = 1). A charge's relaxation energy is its energy at the other's structure above its own minimum. Its phonon energy is from the cell's curvature along Q about that minimum, and its Huang–Rhys factor counts the phonons in its relaxation. A barrier on the curves is the least classical energy at which the two states meet, with the carrier at its band's edge. Tunnelling or a crossing off the line can make a real activation energy far lower, and a repulsive centre's field adds to it. Marcus's is (released − λ)²/4λ, for the mean relaxation energy λ, where the two are within twofold. A capture is inverted if it releases more than the final charge's relaxation energy. Light's energies are vertical ones, between the level and that band's edge. They're given where they lie in the gap and both charges keep the carrier on the defect, and don't show that it glows. A width is at half height, for a Gaussian. It takes one vibration along the line for all those in the cell, and so is narrower than they would give wherever soft and stiff ones both take part. A cross-section is for direct capture by many phonons alone, into one final structure, and is the coefficient over √(3kT/m), with the density-of-states mass. It leaves out capture through excited or hydrogen-like states, other vibrations, Auger capture and light, so a real one can be far larger. The carrier is taken to be in its band, though many oxides trap holes by themselves. A host's atom between the sites, with an empty site beside it, has sometimes just swung aside by about 1 Å, with its bonds whole. A small v is a vacancy.", "notes_with_values_in_HSE06_unless_they_name_another_method": ["Some of these results are doubtful; see the notes after them."], "band_gap_eV": {"HSE06": 5.29, "DD-r²SCAN": 5.59, "HISS": 6.02, "r²SCAN": 4.36}, "level_above_valence_band_eV": {"HSE06": 2.74, "DD-r²SCAN": 2.93, "HISS": 3.09, "r²SCAN": 2.34}, "distance_between_the_minima_u½Å": {"HSE06": 0.9, "DD-r²SCAN": 0.91, "HISS": 1.05, "r²SCAN": 0.88}, "longest_move_of_an_atom_Å": {"HSE06": 0.05, "DD-r²SCAN": 0.05, "HISS": 0.06, "r²SCAN": 0.05}, "states": [{"charge": 0, "net_spin_μB": 2, "structure_in_HSE06": "One Hg lies on a 4-fold site of C, with 4 C at 1.90 to 1.95 Å.", "relaxation_energy_eV": {"HSE06": 0.14, "DD-r²SCAN": 0.14, "HISS": 0.15, "r²SCAN": 0.12}, "phonon_energy_meV": {"HSE06": 37, "DD-r²SCAN": 38, "HISS": 33, "r²SCAN": 37}, "Huang_Rhys_factor": {"HSE06": 3.7, "DD-r²SCAN": 3.8, "HISS": 4.6, "r²SCAN": 3.3}}, {"charge": -1, "net_spin_μB": 1, "structure_in_HSE06": "One Hg lies on a 4-fold site of C, with 4 C at 1.92 to 1.95 Å.", "relaxation_energy_eV": {"HSE06": 0.13, "DD-r²SCAN": 0.14, "HISS": 0.15, "r²SCAN": 0.12}, "phonon_energy_meV": {"HSE06": 38, "DD-r²SCAN": 38, "HISS": 35, "r²SCAN": 37}, "Huang_Rhys_factor": {"HSE06": 3.6, "DD-r²SCAN": 3.7, "HISS": 4.4, "r²SCAN": 3.2}}], "electron_capture": {"reaction": "Hg_C(0) + e⁻ → Hg_C(-1)", "centre": "neutral", "energy_released_eV": {"HSE06": 2.56, "DD-r²SCAN": 2.66, "HISS": 2.93, "r²SCAN": 2.02}, "barrier_rests_on_an_extended_curve_in": "HSE06, DD-r²SCAN, HISS and r²SCAN", "barrier_on_the_curves_eV": {"HSE06": "over 2.5", "DD-r²SCAN": "over 2.5", "HISS": "over 2.5", "r²SCAN": "over 2.5"}, "Marcus's_barrier_eV": {"HSE06": "over 2.5", "DD-r²SCAN": "over 2.5", "HISS": "over 2.5", "r²SCAN": "over 2.5"}, "emitted_light_eV": {"HSE06": 2.42, "DD-r²SCAN": 2.52, "HISS": 2.78, "r²SCAN": 1.9}, "its_width_at_0_K_eV": {"HSE06": 0.16, "DD-r²SCAN": 0.17, "HISS": 0.17}, "absorbed_light_that_frees_the_carrier_eV": {"HSE06": 2.7, "DD-r²SCAN": 2.8, "HISS": 3.09, "r²SCAN": 2.14}, "doubts_on_the_cross_section": "In HSE06 the capture releases over three times its relaxation energy, where one vibration gives far too little, and other routes usually take over. The coupling is that of one of several orbitals of nearly the same energy, so the carrier's own may differ.", "direct_multiphonon_cross_section_at_300_K_cm²": {"HSE06": "under 1e-24", "DD-r²SCAN": "under 1e-24", "HISS": "under 1e-24", "r²SCAN": "under 1e-24"}, "in_HSE06": {"coupling_eV_per_u½Å": 0.019, "coupling_taken_at": "Hg_C(-1)", "Sommerfeld_factor_at_300_K": 1.0}}, "hole_capture": {"reaction": "Hg_C(-1) + h⁺ → Hg_C(0)", "centre": "attractive", "energy_released_eV": {"HSE06": 2.74, "DD-r²SCAN": 2.93, "HISS": 3.09, "r²SCAN": 2.34}, "barrier_rests_on_an_extended_curve_in": "HSE06, DD-r²SCAN, HISS and r²SCAN", "barrier_on_the_curves_eV": {"HSE06": "over 2.5", "DD-r²SCAN": "over 2.5", "HISS": "over 2.5", "r²SCAN": "over 2.5"}, "Marcus's_barrier_eV": {"HSE06": "over 2.5", "DD-r²SCAN": "over 2.5", "HISS": "over 2.5", "r²SCAN": "over 2.5"}, "emitted_light_eV": {"HSE06": 2.6, "DD-r²SCAN": 2.78, "HISS": 2.93, "r²SCAN": 2.22}, "its_width_at_0_K_eV": {"HSE06": 0.17, "DD-r²SCAN": 0.18, "HISS": 0.17}, "absorbed_light_that_frees_the_carrier_eV": {"HSE06": 2.87, "DD-r²SCAN": 3.07, "HISS": 3.24, "r²SCAN": 2.46}, "doubts_on_the_cross_section": "In HSE06 the capture releases over three times its relaxation energy, where one vibration gives far too little, and other routes usually take over. An attractive centre often captures much faster through its hydrogen-like states.", "direct_multiphonon_cross_section_at_300_K_cm²": {"HSE06": "under 1e-24", "DD-r²SCAN": "under 1e-24", "HISS": "under 1e-24", "r²SCAN": "under 1e-24"}, "in_HSE06": {"coupling_eV_per_u½Å": 0.0099, "coupling_taken_at": "Hg_C(0)", "Sommerfeld_factor_at_300_K": 16.0}}, "agreement_between_methods": {"the_level_lies": {"in the gap's upper half": "HSE06, DD-r²SCAN, HISS and r²SCAN"}, "the_lower_barrier_on_the_curves_is": {"neither, within 0.05 eV or both too high": "HSE06, DD-r²SCAN, HISS and r²SCAN"}, "the_electron's_capture_is": {"inverted": "HSE06, DD-r²SCAN, HISS and r²SCAN"}, "the_hole's_capture_is": {"inverted": "HSE06, DD-r²SCAN, HISS and r²SCAN"}, "range_of_λ_among_the_hybrids_as_percent_of_its_mean": 12}, "atoms_in_HSE06": {"orbital_that_takes_the_carrier": "By Löwdin's projections at x = 0.5 and one k-point, which can make like atoms differ, it has 39% on C4 (mostly p), 13% on Hg1 (mostly d), 11% on C1 (mostly p) and 9% on C2 (mostly p), and 3% on the half of the atoms that is furthest from the defect.", "bonds_and_near_distances_that_change_most_Å_from_0_to_-1": ["C4–Hg1 1.950 → 1.917", "C2–C6 1.505 → 1.478", "C5–C1 1.505 → 1.478", "C7–C9 1.528 → 1.509", "C8–C10 1.528 → 1.509", "C1–Hg1 1.904 → 1.917"], "columns": "atom | place at x = 0, in Å from the defect's middle | move to x = 1, in Å | moments at x = 0 and 1, in μB", "nearest_atoms": ["Hg1 | 0.00 0.00 0.00 | 0.03 0.03 0.03 | 0.39 0.21", "C1 | -1.01 -1.14 1.14 | -0.02 -0.01 -0.04 | 0.10 0.04", "C2 | -1.01 1.14 -1.14 | -0.03 -0.04 0.00 | 0.10 0.04", "C3 | 1.18 -1.10 -1.10 | -0.02 0.00 0.00 | 0.30 0.30", "C4 | 1.18 1.10 1.10 | 0.03 0.00 0.00 | 0.30 0.04", "C5 | -1.76 -1.84 0.04 | -0.02 -0.01 -0.01 | 0.02 0.00", "C6 | -1.76 0.04 -1.84 | -0.02 -0.01 -0.01 | 0.02 0.00", "C7 | 1.89 0.01 1.83 | 0.02 0.02 0.01 | 0.02 0.00", "C8 | 1.89 1.83 0.01 | 0.02 0.01 0.02 | 0.02 0.00", "C9 | 2.78 0.89 2.71 | 0.01 -0.01 0.01 | 0.03 0.00", "C10 | 2.78 2.71 0.89 | 0.01 0.01 -0.01 | 0.03 0.00"]}, "curves_in_HSE06": {"columns": "x | Q in u½Å | the cell's energy in eV above its own minimum, of Hg_C(0) | of Hg_C(-1). Brackets mark a point that the curve leaves out, as one charge's electrons are changing their state there or before it, and a dash one that wasn't obtained.", "points": ["-4.33 | -3.91 | 2.606 | –", "-3.19 | -2.88 | 1.404 | –", "-2.09 | -1.89 | 0.601 | –", "-1.01 | -0.91 | 0.139 | (0.264)", "0.00 | 0.00 | 0.000 | 0.135", "0.25 | 0.23 | 0.009 | 0.076", "0.50 | 0.45 | 0.034 | 0.034", "0.75 | 0.68 | 0.078 | 0.009", "1.00 | 0.90 | 0.138 | 0.000", "2.01 | 1.82 | (0.171) | 0.145", "3.05 | 2.75 | – | 0.611", "4.06 | 3.67 | – | 1.412", "5.11 | 4.62 | – | 2.612"]}, "host_crystal": {"primitive_cell_Å": ["0.0000 1.7799 -1.7799", "-1.7799 -1.7799 0.0000", "0.0000 1.7799 1.7799"], "supercell_matrix": [[-3, 0, 3], [-3, 0, -3], [-3, -6, -3]], "nearest_image_Å": 10.7, "means_over_directions_in_r²SCAN": {"optical_permittivity": 5.78, "static_permittivity": 5.78}, "masses_of_one_band_and_valley_in_HSE06": {"electron": {"density_of_states": 0.48, "harmonic_mean": 0.37}, "hole": {"density_of_states": 0.61, "harmonic_mean": 0.33}}}, "notes_on_the_results": {"notes_with_values_in_HSE06_unless_they_name_another_method": ["In the search for starts Hg_C(0) had another spin within 0.1 eV, so its spin is undecided.", "In r²SCAN the carrier changes its orbital on the defect between the minima. The curves keep to one orbital, so barriers beyond that change are less sure."]}, "run_times": ["HSE06 relaxation and search for lower electronic states in our DFT code, 3 runs (216 atoms): 33 to 35 s each on one H200.", "HSE06 in our DFT code: both charges' relaxations, the points of both curves, and the searches for lower electronic states (216 atoms): 239 s on one H200.", "HSE06 relaxation of the perfect supercell, and band edges in the primitive cell, in our DFT code (216 atoms): 9 s on one H200.", "HSE06 electron–phonon couplings with the band edges in our DFT code (216 atoms): 144 s on one H200.", "DD-r²SCAN in our DFT code: both charges' relaxations, the points of both curves, and the searches for lower electronic states (216 atoms): 245 s on one H200.", "DD-r²SCAN relaxation of the perfect supercell, and band edges in the primitive cell, in our DFT code (216 atoms): 15 s on one H200.", "HISS in our DFT code: both charges' relaxations, the points of both curves, and the searches for lower electronic states (216 atoms): 280 s on one H200.", "HISS relaxation of the perfect supercell, and band edges in the primitive cell, in our DFT code (216 atoms): 27 s on one H200.", "r²SCAN in our DFT code: both charges' relaxations, the points of both curves, and the searches for lower electronic states (216 atoms): 1,206 s on 32 vCPUs (AMD EPYC).", "r²SCAN relaxation of the perfect supercell, and band edges in the primitive cell, in our DFT code (216 atoms): 27 s on 32 vCPUs (Intel Xeon)."]}